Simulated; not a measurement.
{"formula": "RbBiS2", "space_group": "R3m", "property": "band gap", "method": {"name": "HSE06, without phonons or spin–orbit coupling, but for the values that name the coupling", "program": "dft", "known_error": "In our tests on 56 compounds of Tl, Pb or Bi, HSE06 without spin–orbit coupling missed the measured gap by 0.5 eV on average, and was usually too wide."}, "notes": ["HSE06's band edges were sought on its k-mesh, at points where the ground state's bands lie at or near their edges, and where its own levels pointed to a narrower gap. So a place that symmetry doesn't fix is usually taken from those bands, and is only rough.", "The change that spin–orbit coupling makes to the gap is from HSE06 made self-consistent with it.", "In our tests on 16 gaps under 4 eV, HSE06 with the coupling was 0.2 eV narrower than measured on average, and it can be 1 eV narrower in an ionic crystal.", "Coordinates of k are in the reciprocal axes of the conventional cell."], "structure": {"cell": {"a": 4.111, "c": 23.306}, "sites": [["Rb", "3a", 0, 0, 0], ["Bi", "3a", 0, 0, 0.1684], ["S", "3a", 0, 0, 0.5692], ["S", "3a", 0, 0, 0.7674]], "relaxed_in": "r²SCAN+rVV10", "starting_structure": "a calculated one from the Alexandria database"}, "values": {"band_gap_eV": 2.02, "gap_type": "indirect", "valence_top_at": "near k = (0.29, 0.36, 1)", "conduction_bottom_at": "zone-boundary point k = (0, 0, 1.5)", "least_direct_gap_eV": 2.37, "least_direct_gap_at": "zone-boundary point k = (0, 0, 1.5)", "band_gap_with_spin_orbit_eV": 1.5, "least_direct_gap_with_spin_orbit_eV": 1.84}, "measured": ["Measured on RbBiS2 (R-3m): band gap 1.36 eV (300 K, thermal gap)."], "ground_state": {"method": "r²SCAN+rVV10", "program": "dft", "energy_above_hull_meV_per_atom": 16, "band_gap_eV": 1.66, "band_gap_with_spin_orbit_eV": 1.17, "magnetic_order": "none"}, "notes_on_the_results": {"notes": ["The remaining notes are on the crystal's structure and ground state.", "The crystal lies 16 meV per atom above another structure of this formula, one from the Materials Project in space group R-3m."]}, "run_times": {"this_property": ["HSE06 single point with band energies, 2 runs (4 atoms): 5 s (32 k-points, bands at 1 k-point) and 9 s (100 k-points, bands at 4 k-points) on 16 vCPUs (Intel Xeon).", "HSE06+SOC single point with band energies (4 atoms, 32 k-points, bands at 1 k-point): 30 s on 16 vCPUs (Intel Xeon).", "Together these used 12 vCPU-minutes."]}}